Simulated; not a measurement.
{"series": "SiCl3OC(CH3)(CHC(CH3)(O))* → acac* + SiCl3* (acac is acetylacetonate, C5H7O2), on the clean faces of conductors", "what_changes": "the face", "about": "These values are gathered from the members' own records, and the series may have further members that aren't given here. A pair of members is compared in the methods that have both. The methods disagree on it if two put it in opposite orders, each by more than any stated margin, and it's otherwise too close to tell if one is within that margin. Signs are counted likewise. A percentage is null where the mean size is within the margin. Agreement between methods doesn't show that they're right.", "quantities": [{"quantity": "the reaction's energy, in eV", "methods_and_checks": ["Plane-wave PAW DFT. rev-vdW-DF2 made the structures and vibrations, from starts that learned potentials proposed, and r²SCAN+rVV10, optB88-vdW and RPBE are single points on those structures. optB88-vdW is close kin to rev-vdW-DF2, so their agreement shows little, and RPBE has no dispersion, so it binds large fragments too weakly. A star marks what is adsorbed. Each fragment is alone in its cell on a clean face, where a film that grows is crowded and rough. Energies are electronic, with no zero-point energy unless they say so. Against 9 binding energies of H, O and small molecules on Ru, Rh and Ir, derived from measurements, the mean absolute error was 0.33 eV (29% of the mean size) in rev-vdW-DF2, 0.49 (43%) in r²SCAN+rVV10, 0.33 (29%) in optB88-vdW and 0.29 (25%) in RPBE. In rev-vdW-DF2, all of them were too strong. RPBE's error is mostly that of NH₃ and two alkanes, which it binds too weakly or not at all. In rev-vdW-DF2, 7 differences between them of over 0.2 eV (0.61 on average) were 25% off, and 100% had the right sign. So rev-vdW-DF2 missed our pass mark (0.2 eV and 25%, with differences under 50% off and 85% right in sign). Trends between faces are barely tested. No measured case had a halogen, a precursor or a large ligand, or was on Mo or a compound."], "members": [{"member": "CoSi(100)", "note": "SiCl3OC(CH3)(CHC(CH3)(O))* is taken as it lands from the gas, with no full bond from its Si to the slab. A form with one may be much lower, and may be the one in which it lands on another face. ", "rev-vdW-DF2": -0.62, "r²SCAN+rVV10": -0.57, "optB88-vdW": -0.54, "RPBE": -0.77}, {"member": "CoSi₂(110)", "note": "SiCl3OC(CH3)(CHC(CH3)(O))* is taken as it lands from the gas, with no full bond from its Si to the slab. A form with one may be much lower, and may be the one in which it lands on another face. ", "rev-vdW-DF2": -0.58, "r²SCAN+rVV10": -0.52, "optB88-vdW": -0.53}, {"member": "CoSi₂(111)", "note": "SiCl3OC(CH3)(CHC(CH3)(O))* is taken as it lands from the gas, with no full bond from its Si to the slab. A form with one may be much lower, and may be the one in which it lands on another face. ", "rev-vdW-DF2": -0.4, "r²SCAN+rVV10": -0.32, "optB88-vdW": -0.4, "RPBE": -0.64}, {"member": "CsCl-type RuSi(110)", "note": "SiCl3OC(CH3)(CHC(CH3)(O))* is taken as it lands from the gas, with no full bond from its Si to the slab. A form with one may be much lower, and may be the one in which it lands on another face. ", "rev-vdW-DF2": -0.67, "r²SCAN+rVV10": -0.7, "optB88-vdW": -0.57, "RPBE": -0.7}, {"member": "IrSi(011)", "note": "SiCl3OC(CH3)(CHC(CH3)(O))* is taken as it lands from the gas, with no full bond from its Si to the slab. A form with one may be much lower, and may be the one in which it lands on another face. ", "rev-vdW-DF2": -0.81, "r²SCAN+rVV10": -0.96, "optB88-vdW": -0.48, "RPBE": -0.37}, {"member": "MnP-type RhSi(011)", "note": "SiCl3OC(CH3)(CHC(CH3)(O))* is taken as it lands from the gas, with no full bond from its Si to the slab. A form with one may be much lower, and may be the one in which it lands on another face. ", "rev-vdW-DF2": -0.36, "r²SCAN+rVV10": -0.3, "optB88-vdW": -0.16, "RPBE": 0.09}, {"member": "NiSi(010)", "note": "SiCl3OC(CH3)(CHC(CH3)(O))* is taken as it lands from the gas, with no full bond from its Si to the slab. A form with one may be much lower, and may be the one in which it lands on another face. ", "rev-vdW-DF2": -0.93, "r²SCAN+rVV10": -1.01, "optB88-vdW": -0.9}, {"member": "NiSi(111)", "note": "SiCl3OC(CH3)(CHC(CH3)(O))* is taken as it lands from the gas, with no full bond from its Si to the slab. A form with one may be much lower, and may be the one in which it lands on another face. ", "rev-vdW-DF2": -0.86, "r²SCAN+rVV10": -0.97, "optB88-vdW": -0.76, "RPBE": -0.89}, {"member": "NiSi₂(111)", "note": "SiCl3OC(CH3)(CHC(CH3)(O))* is taken as it lands from the gas, with no full bond from its Si to the slab. A form with one may be much lower, and may be the one in which it lands on another face. ", "rev-vdW-DF2": -0.16, "r²SCAN+rVV10": -0.13, "optB88-vdW": -0.16, "RPBE": -0.43}, {"member": "PtSi(011)", "note": "SiCl3OC(CH3)(CHC(CH3)(O))* is taken as it lands from the gas, with no full bond from its Si to the slab. A form with one may be much lower, and may be the one in which it lands on another face. ", "rev-vdW-DF2": -0.1, "r²SCAN+rVV10": -0.14, "optB88-vdW": -0.05, "RPBE": -0.28}, {"member": "ScSi(010)", "note": "SiCl3OC(CH3)(CHC(CH3)(O))* is taken as it lands from the gas, with no full bond from its Si to the slab. A form with one may be much lower, and may be the one in which it lands on another face. ", "rev-vdW-DF2": -1.69, "r²SCAN+rVV10": -1.53, "optB88-vdW": -1.68, "RPBE": -1.76}]}, {"quantity": "the barrier, as the rise from the reactants to the highest of them, the top and the products, in eV", "methods_and_checks": ["Plane-wave PAW DFT. rev-vdW-DF2 made the structures and vibrations, from starts that learned potentials proposed, and r²SCAN+rVV10, optB88-vdW and RPBE are single points on those structures. optB88-vdW is close kin to rev-vdW-DF2, so their agreement shows little, and RPBE has no dispersion, so it binds large fragments too weakly. A star marks what is adsorbed. Each fragment is alone in its cell on a clean face, where a film that grows is crowded and rough. Energies are electronic, with no zero-point energy unless they say so. Against 15 barriers of small molecules on Ru, Rh, Ir and NiAl, derived from measurements (three are those of functionals that match molecular beams, one of them RPBE), the mean absolute error was 0.41 eV (46% of the mean size) in rev-vdW-DF2, 0.50 (55%) in r²SCAN+rVV10, 0.35 (39%) in optB88-vdW and 0.16 (18%) in RPBE. On average rev-vdW-DF2 put the 7 from the gas 0.56 eV (77%) too low, the 5 splittings on the surface 0.29 eV (31%) too low and the 3 recombinations 0.28 eV (22%) too high. In rev-vdW-DF2, 29 differences between them of over 0.2 eV (0.87 on average) were 58% off, and 86% had the right sign. So rev-vdW-DF2 missed our pass mark (0.2 eV and 25%, with differences under 50% off and 85% right in sign). RPBE met it. Trends between faces are barely tested. No measured case had a halogen, a precursor or a large ligand, or was on Mo or a silicide."], "members": [{"member": "CoSi(100)", "note": "On the lowest proposed path DFT couldn't converge this step's saddle, so the barrier is only an estimate, which may be too high or too low. SiCl3OC(CH3)(CHC(CH3)(O))* is taken as it lands from the gas, with no full bond from its Si to the slab. A form with one may be much lower, and may be the one in which it lands on another face. ", "r²SCAN+rVV10": 0.84, "optB88-vdW": 0.76, "RPBE": 0.79}, {"member": "CoSi₂(110)", "note": "On the lowest proposed path DFT couldn't converge this step's saddle, so the barrier is only an estimate, which may be too high or too low. SiCl3OC(CH3)(CHC(CH3)(O))* is taken as it lands from the gas, with no full bond from its Si to the slab. A form with one may be much lower, and may be the one in which it lands on another face. ", "rev-vdW-DF2": 0.52, "r²SCAN+rVV10": 0.53, "optB88-vdW": 0.56, "RPBE": 0.73}, {"member": "CoSi₂(111)", "note": "The reactants are still whole on both sides of this saddle, so it only changes how they're bound. SiCl3OC(CH3)(CHC(CH3)(O))* is taken as it lands from the gas, with no full bond from its Si to the slab. A form with one may be much lower, and may be the one in which it lands on another face. ", "rev-vdW-DF2": 1.41, "r²SCAN+rVV10": 1.64, "optB88-vdW": 1.37, "RPBE": 1.61}, {"member": "CsCl-type RuSi(110)", "note": "The reactants are still whole on both sides of this saddle, so it only changes how they're bound. SiCl3OC(CH3)(CHC(CH3)(O))* is taken as it lands from the gas, with no full bond from its Si to the slab. A form with one may be much lower, and may be the one in which it lands on another face. ", "rev-vdW-DF2": 0.69, "r²SCAN+rVV10": 0.71, "optB88-vdW": 0.79, "RPBE": 1.19}, {"member": "IrSi(011)", "note": "SiCl3OC(CH3)(CHC(CH3)(O))* is taken as it lands from the gas, with no full bond from its Si to the slab. A form with one may be much lower, and may be the one in which it lands on another face. ", "rev-vdW-DF2": 1.74, "r²SCAN+rVV10": 1.77, "optB88-vdW": 1.82, "RPBE": 1.99}, {"member": "MnP-type RhSi(011)", "note": "SiCl3OC(CH3)(CHC(CH3)(O))* is taken as it lands from the gas, with no full bond from its Si to the slab. A form with one may be much lower, and may be the one in which it lands on another face. ", "rev-vdW-DF2": 1.62, "r²SCAN+rVV10": 1.73, "optB88-vdW": 1.71, "RPBE": 1.82}, {"member": "NiSi(010)", "note": "On the lowest proposed path DFT couldn't converge this step's saddle, so the barrier is only an estimate, which may be too high or too low. SiCl3OC(CH3)(CHC(CH3)(O))* is taken as it lands from the gas, with no full bond from its Si to the slab. A form with one may be much lower, and may be the one in which it lands on another face. ", "rev-vdW-DF2": 0.54, "r²SCAN+rVV10": 0.65, "optB88-vdW": 0.57}, {"member": "NiSi(111)", "note": "On the lowest proposed path DFT couldn't converge this step's saddle, so the barrier is only an estimate, which may be too high or too low. SiCl3OC(CH3)(CHC(CH3)(O))* is taken as it lands from the gas, with no full bond from its Si to the slab. A form with one may be much lower, and may be the one in which it lands on another face. ", "rev-vdW-DF2": 1.13, "r²SCAN+rVV10": 1.22, "optB88-vdW": 1.21, "RPBE": 1.37}, {"member": "NiSi₂(111)", "note": "On the lowest proposed path DFT couldn't converge this step's saddle, so the barrier is only an estimate, which may be too high or too low. SiCl3OC(CH3)(CHC(CH3)(O))* is taken as it lands from the gas, with no full bond from its Si to the slab. A form with one may be much lower, and may be the one in which it lands on another face. ", "r²SCAN+rVV10": 1.39, "optB88-vdW": 1.21, "RPBE": 1.36}, {"member": "PtSi(011)", "note": "On the lowest proposed path DFT couldn't converge this step's saddle, so the barrier is only an estimate, which may be too high or too low. SiCl3OC(CH3)(CHC(CH3)(O))* is taken as it lands from the gas, with no full bond from its Si to the slab. A form with one may be much lower, and may be the one in which it lands on another face. ", "r²SCAN+rVV10": 1.41, "optB88-vdW": 1.33, "RPBE": 1.46}, {"member": "ScSi(010)", "note": "On the lowest proposed path DFT couldn't converge this step's saddle, so the barrier is only an estimate, which may be too high or too low. SiCl3OC(CH3)(CHC(CH3)(O))* is taken as it lands from the gas, with no full bond from its Si to the slab. A form with one may be much lower, and may be the one in which it lands on another face. On PET-MAD the molecule broke as it landed in 13 of 112 tries, so it probably also has a faster way to split than this one.", "rev-vdW-DF2": 0.05, "r²SCAN+rVV10": 0.08, "optB88-vdW": 0.06, "RPBE": 0.11}]}]}